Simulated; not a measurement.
{"formula": "Ca2LaNbO6", "space_group": "R3", "property": "large polarons", "method": {"name": "r²SCAN, by Fröhlich's model and Feynman's solution of it, from the band masses, the Born charges and the vibrations at Γ", "program": "dft", "known_error": "In our tests on six simple semiconductors and halides, the electrons' coupling lay within 20% of the value that follows from measurements in five (listed by Devreese, arXiv:cond-mat/0004497) and was half of it in CuCl (whose measured phonon we took from memory), and holes, edges of d or f bands and compounds of Pb, Bi or Po weren't tested."}, "notes": ["Masses are in electron masses, at the polar phonons' energy from each band edge, and α is the Fröhlich coupling. The model leaves out short-range forces, which can trap a carrier whatever its α.", "Here k is in the reciprocal vectors of the cell that is given.", "The remaining notes are on the crystal's structure and ground state.", "The crystal lies 60 meV per atom above another structure of this formula, one built by analogy with a form of Ca₂NdNbO₆, in space group Pc.", "In a wide-gap oxide of Ti, V, Nb, Ta, Mo or W, the gap in r²SCAN is typically 0 to 15% below the measured edge of absorption, by our tests."], "values": {"electron_frohlich_coupling": null, "electron_polaron_binding_meV": null, "electron_polaron_mass_m_e": null, "hole_frohlich_coupling": 5.24, "hole_polaron_binding_meV": 415, "hole_polaron_mass_m_e": null, "mean_longitudinal_polar_phonon_meV": 73}, "structure": {"cell": {"a": 5.771, "c": 14.967}, "sites": [["Ca", "3a", 0, 0, 0], ["Ca", "3a", 0, 0, 0.4956], ["La", "3a", 0, 0, 0.2241], ["Nb", "3a", 0, 0, 0.71], ["O", "9b", 0.0163, 0.3926, 0.4383], ["O", "9b", 0.066, 0.6712, 0.2839]], "relaxed_in": "r²SCAN", "starting_structure": "a calculated one from the Alexandria database"}, "ground_state": {"method": "r²SCAN", "program": "dft", "energy_above_hull_meV_per_atom": 60, "magnetic_order": "none"}, "notes_on_the_results": {"notes": ["ε∞ is 4.15 and ε₀ is 21.1, and 1/ε∞ − 1/ε₀, as a mean over directions, is 0.194. The longitudinal polar modes that screen most lie between 49 and 86 meV.", "Electrons, at a point near k = (0.56, −0.23, 0.78): the conductivity mass is 5.0, and α uses ⟨√m⟩² = 4.7. Summed over the polar modes, α is 5.81, and with a mean phonon of 73 meV the length √(ħ/2mω) is 3.3 Å. The polaron is bound by 472 meV, and its mass is 42. With the band's anisotropy, the coupling adds to the polaron's mass, to first order, as α = 7.11 would in a round band. By direction and band, the masses run from about 2.2 to 26 or more, so one mass stands for them only roughly. The polaron's binding and mass are unsure, since so strongly coupled a carrier may well trap itself and hop, which a large polaron's model doesn't describe. Many carriers would lie further from the edge than the band was followed, so the conductivity mass and the polaron's mass are rough. None of these numbers for the electrons counts as a value, since in r²SCAN another valley at a point near k = (0.28, 0.06, 0.25), or a flat stretch of the band, lies within 0.05 eV of their edge, and the model leaves that out.", "Holes, at a point near k = (0.48, −0.43, 0.48): the conductivity mass is 5.0, and α uses ⟨√m⟩² = 3.8. Summed over the polar modes, α is 5.24, and with a mean phonon of 73 meV the length √(ħ/2mω) is 3.7 Å. The polaron is bound by 415 meV, and its mass is 24. With the band's anisotropy, the coupling adds to the polaron's mass, to first order, as α = 5.63 would in a round band. By direction and band, the masses run from about 2.1 to 8.6 or more, so one mass stands for them only roughly. The polaron's mass counts as no value, since at so strong a coupling it rises steeply with any error in α, and the carrier may trap itself. Another valley at a point near k = (0, 0, 1.5), 0.07 eV further from the gap, is left out.", "Each band within 0.12 eV of an edge is calculated out to 0.4 Å⁻¹ from it, and interpolated smoothly between the calculated directions. The conductivity mass is from the carriers' mean squared speed in those bands, by Boltzmann's weights. Their kT is set to two fifths of the phonons' energy, so that a parabolic band's current would be carried at that energy.", "For the coupling and the range of masses, a band is taken as a parabola in each direction, which understates α and the polaron's mass where it flattens further out. Where it doesn't reach the phonons' energy, the parabola is fitted where it comes nearest to that, and is rough. In the coupling, a split-off band counts by its Boltzmann factor at 300 K, or is left out if it's over 0.04 eV away and flat in some direction. A polaron's mass is the conductivity mass times the factor that Feynman's whole solution gives for the ellipsoid that best fits its band."]}, "run_times": {"this_property": ["r²SCAN DFPT Γ-point phonons, permittivity and Born charges with their ground state (10 atoms, 4×4×4 k-mesh, further k-points of its own for the field's response): 19 s on 16 vCPUs (AMD EPYC).", "r²SCAN single point with band energies, 2 runs (10 atoms, 4×4×4 k-mesh, bands at 393 k-points): 13 to 17 s each on 16 vCPUs (AMD EPYC).", "r²SCAN single point with band energies, 7 runs (10 atoms, 4×4×4 k-mesh): from 6 s (bands at 1 k-point) to 9 s (bands at 15 k-points) on 4 vCPUs (AMD EPYC), summing to 53 s.", "Together these used 17 vCPU-minutes."]}}